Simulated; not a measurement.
{"property": "binding energies and charge levels of a defect pair", "host": "wurtzite AlN", "formula": "AlN", "space_group": "P6_3mc", "defect": "C on a site of N next to Ti on a site of Al", "symbol": "C_N–Ti_Al", "method": "The defects' values and the gaps are calculated by DFT, and not measured. The main ones are the hybrid HSE06's, with PBE0's and r²SCAN's beside them where those were obtained. The program is the DFT code, a plane-wave PAW code, at 420 eV, with one mean-value k-point in each supercell. In every functional the cell is held at r²SCAN's lattice, and the host's sites and the distances between them are r²SCAN's. At each charge r²SCAN relaxed many starts in the small cell (sites, bonds made or broken, spins and random moves), and the best of those in the main cell. HSE06 then relaxed the best few at the charges that might be stable, with further starts where a carrier might settle on one atom. PBE0, whose gap is wider, relaxed HSE06's lowest states again. Charged cells have Kumagai and Oba's correction (Phys. Rev. B 89, 195205), by our own code, with the static permittivity. Band edges are the perfect crystal's in the same functional, a hybrid's from a coarse mesh plus r²SCAN's change to a fine one, and they aren't shifted to the measured gap. As a check of the size, r²SCAN's lowest structures were relaxed again in the large cell. There is no spin–orbit coupling, dispersion term or vibrational energy. Each run's spin is collinear and fixed. Open shells with no net spin were tried only on dangling bonds in a covalent crystal, or where some moments had turned over by themselves. Holes on separate anions were mostly tried only with parallel spins, so their net spin is undecided.", "known_error": "Against 60 measured levels of pairs, most of them in Si and none a deep one in an oxide, this method's HSE06 missed by 0.09 eV on average and by at most 0.42, so close levels or spins may be in the wrong order, and 14 of the 60 came out metastable or at or beyond a band's edge. Against 18 measured binding energies HSE06 missed by 0.21 eV on average and by at most 0.74, nearly always binding too strongly. Other functionals' values weren't checked against measurements. Levels in wide-gap oxides and nitrides are probably less sure, since they move with the share of exact exchange. The large cell moved about 95% of r²SCAN's levels and bindings by 0.09 eV or less, though it tends to move a layered host's further. Searching 61 defects again, with three times the random moves, found a lower state in HSE06 for 5 of them, by 0.2 to 0.5 eV, and at 7 of 183 stable charges.", "definitions": "The two parts are nearest neighbours of their kinds of site, and an interstitial lies beside its partner or on an atom beside it. A binding energy is the separate parts' energy less the pair's, so it's positive where they attract. At a fixed charge the parts share it in the cheapest way that their counted states allow, which may leave a hole (h⁺) or an electron (e⁻) to the crystal. At a given Fermi level each has its own stable charge, and electrons come and go at that level. A neutral defect is the lowest of its neutral state and its charged ones with their carriers given to the crystal, at the band's edge or self-trapped. Each charge has the lowest sites, shape and spin that were found for it, so a level may join states on unlike sites. Levels are thermodynamic. Stable charges, structures and unlabelled values are HSE06's. A level at or just beyond an edge is of a localised state, and may lie inside the real gap, above all where HSE06's is too narrow. Another functional's values are for the same charges, from its own valence band, and may lie outside its own gap. They're left out where no such state was obtained in it, or its lowest isn't counted. A state isn't counted if a carrier has over 30% of its weight spread on the far half of the atoms, so shallow, hydrogen-like levels are missing, and such a donor or acceptor shows as charged across the gap. Nor is one in which the host breaks down at an extreme charge, by joining its anions with more holes than the parts bring or by further atoms leaving their sites, though most that have a milder charge's shape do count, as do most pairs with v_O at +2. Such states weren't searched in full. A state's energy is its cell's less the perfect cell's, with its electrons exchanged at the valence band's top and no reservoir for its atoms. Its nearest atoms are in Å from its middle. An atom's moment is the spin in its share of the cell, which can be a neighbour's dangling bond's. A small v is a vacancy.", "notes_with_values_in_HSE06_unless_they_name_another_method": ["Some of these results are doubtful; see the notes after them."], "band_gap_eV": {"HSE06": 5.6, "PBE0": 6.32, "r2SCAN": 4.88}, "binding_energies": {"at_fixed_charge": [{"reaction": "C_N(+3) + Ti_Al(+1) → C_N–Ti_Al(+4)", "binding_eV": {"HSE06": -0.82, "PBE0": -0.82, "r2SCAN": -0.86, "r2SCAN_in_the_large_cell": -0.74}}, {"reaction": "C_N(0) + Ti_Al(+1) → C_N–Ti_Al(+1)", "binding_eV": {"HSE06": 0.22, "PBE0": 0.21, "r2SCAN": 0.25, "r2SCAN_in_the_large_cell": 0.26}}, {"reaction": "C_N(-1) + Ti_Al(+1) → C_N–Ti_Al(0)", "binding_eV": {"HSE06": 1.22, "PBE0": 1.22, "r2SCAN": 1.23, "r2SCAN_in_the_large_cell": 1.23}}, {"reaction": "C_N(-1) + Ti_Al(0) → C_N–Ti_Al(-1)", "binding_eV": {"HSE06": 0.08, "PBE0": 0.08, "r2SCAN": 0.14, "r2SCAN_in_the_large_cell": 0.15}}], "by_fermi_level_in_HSE06": [{"fermi_level": "the valence band's top", "reaction": "C_N(+5) + Ti_Al(+1) + 2 e⁻ → C_N–Ti_Al(+4)", "binding_eV": {"HSE06": -1.36}}, {"fermi_level": "mid-gap", "reaction": "C_N(-1) + Ti_Al(+1) → C_N–Ti_Al(0)", "binding_eV": {"HSE06": 1.22}}, {"fermi_level": "the conduction band's bottom", "reaction": "C_N(-1) + Ti_Al(-1) → C_N–Ti_Al(-1) + e⁻", "binding_eV": {"HSE06": -0.57}}], "between_neutral_defects_in_HSE06": {"binding_eV": {"HSE06": 3.1}, "with_their_carriers_in_the_crystal": []}, "further_apart_in_r2SCAN": {"charge": 0, "about": "Some pairings beyond nearest neighbours, on the nearest pair's kinds of site, each relaxed once at its spin, with no search. A negative energy means that it's bound more strongly.", "pairings": [{"sites_apart_Å": 3.08, "energy_above_the_nearest_pair_eV": {"r2SCAN": 0.38}}, {"sites_apart_Å": 3.64, "energy_above_the_nearest_pair_eV": {"r2SCAN": 0.72}}, {"sites_apart_Å": 3.64, "energy_above_the_nearest_pair_eV": {"r2SCAN": 0.74}}, {"sites_apart_Å": 4.37, "energy_above_the_nearest_pair_eV": {"r2SCAN": 0.77}}, {"sites_apart_Å": 4.37, "energy_above_the_nearest_pair_eV": {"r2SCAN": 0.78}}, {"sites_apart_Å": 4.37, "energy_above_the_nearest_pair_eV": {"r2SCAN": 0.79}}]}}, "stable_charges_in_HSE06": [4, 1, 0, -1], "charge_transition_levels": [{"transition": "(+4/+1)", "above_valence_band_eV": {"HSE06": 0.01, "PBE0": 0.39, "r2SCAN": -0.68, "r2SCAN_in_the_large_cell": -0.66}, "below_conduction_band_in_HSE06_eV": 5.59}, {"transition": "(+1/0)", "above_valence_band_eV": {"HSE06": 0.68, "PBE0": 1.05, "r2SCAN": 0.24, "r2SCAN_in_the_large_cell": 0.25}, "below_conduction_band_in_HSE06_eV": 4.92}, {"transition": "(0/-1)", "above_valence_band_eV": {"HSE06": 4.71, "PBE0": 5.08, "r2SCAN": 4.34, "r2SCAN_in_the_large_cell": 4.33}, "below_conduction_band_in_HSE06_eV": 0.89}], "levels_of_metastable_charges_between": [{"transition": "(+4/+3)", "above_valence_band_eV": {"HSE06": 0.22, "r2SCAN": -0.52}, "below_conduction_band_in_HSE06_eV": 5.38}, {"transition": "(+3/+2)", "above_valence_band_eV": {"HSE06": 0.0, "r2SCAN": -0.9}, "below_conduction_band_in_HSE06_eV": 5.6}], "levels_at_or_just_beyond_an_edge_in_HSE06": [{"transition": "(-1/-2)", "above_valence_band_eV": {"HSE06": 5.85, "r2SCAN": 5.28}, "below_conduction_band_in_HSE06_eV": -0.25}], "parts_alone": {"C_N": {"stable_charges_in_HSE06": [5, 4, 1, 0, -1], "charge_transition_levels": [{"transition": "(+5/+4)", "above_valence_band_eV": {"HSE06": 0.11, "PBE0": 0.48, "r2SCAN": -0.63, "r2SCAN_in_the_large_cell": -0.66}, "below_conduction_band_in_HSE06_eV": 5.49}, {"transition": "(+4/+1)", "above_valence_band_eV": {"HSE06": 0.26, "PBE0": 0.64, "r2SCAN": -0.43, "r2SCAN_in_the_large_cell": -0.46}, "below_conduction_band_in_HSE06_eV": 5.33}, {"transition": "(+1/0)", "above_valence_band_eV": {"HSE06": 0.71, "PBE0": 1.08, "r2SCAN": 0.24, "r2SCAN_in_the_large_cell": 0.24}, "below_conduction_band_in_HSE06_eV": 4.89}, {"transition": "(0/-1)", "above_valence_band_eV": {"HSE06": 1.69, "PBE0": 2.06, "r2SCAN": 1.22, "r2SCAN_in_the_large_cell": 1.22}, "below_conduction_band_in_HSE06_eV": 3.91}], "levels_of_metastable_charges_between": [{"transition": "(+4/+3)", "above_valence_band_eV": {"HSE06": 0.43, "PBE0": 0.81, "r2SCAN": -0.13, "r2SCAN_in_the_large_cell": -0.15}, "below_conduction_band_in_HSE06_eV": 5.16}, {"transition": "(+3/+2)", "above_valence_band_eV": {"HSE06": 0.47, "PBE0": 0.85, "r2SCAN": -0.67, "r2SCAN_in_the_large_cell": -0.75}, "below_conduction_band_in_HSE06_eV": 5.12}]}, "Ti_Al": {"stable_charges_in_HSE06": [1, 0, -1], "charge_transition_levels": [{"transition": "(+1/0)", "above_valence_band_eV": {"HSE06": 3.56, "PBE0": 3.93, "r2SCAN": 3.25, "r2SCAN_in_the_large_cell": 3.25}, "below_conduction_band_in_HSE06_eV": 2.04}, {"transition": "(0/-1)", "above_valence_band_eV": {"HSE06": 4.95, "PBE0": 5.33, "r2SCAN": 4.4, "r2SCAN_in_the_large_cell": 4.38}, "below_conduction_band_in_HSE06_eV": 0.65}]}}, "states": [{"method": "HSE06", "charge": 6, "stable_for_fermi_levels_eV": null, "net_spin_μB": 0, "structure": "One C lies between the sites, with 2 N at 1.33 to 1.39 Å, 2 Al at 2.07 to 2.09 Å and 1 Ti at 2.23 Å. One Ti lies 0.56 Å from a 4-fold site of Al, with 4 N at 1.83 to 2.18 Å and 1 C at 2.23 Å. A 4-fold site of N is empty, 1.81 Å from the C and 1.81 Å from the Ti. Those two atoms are 2.23 Å apart. Of the host's other atoms, these have drawn together: Al–N from 3.08 to 2.28 Å and Al–N from 3.08 to 2.14 Å. Of the host's other atoms, these have drawn apart: Al–N from 1.89 to 2.62 Å and Al–N from 1.90 to 3.02 Å.", "energy_eV": {"HSE06": -1824.667}, "of_which_Kumagai_Oba_correction_eV": 6.98}, {"method": "HSE06", "charge": 5, "stable_for_fermi_levels_eV": null, "net_spin_μB": 1, "structure": "One C lies between the sites, with 1 N at 1.26 Å, 2 Al at 2.09 to 2.29 Å and 1 Ti at 2.38 Å. One Ti lies on a 4-fold site of Al, with 3 N at 1.86 to 1.91 Å and 1 C at 2.38 Å. A 4-fold site of N is empty, 1.06 Å from the C and 1.77 Å from the Ti. Those two atoms are 2.38 Å apart. Of the host's other atoms, these have drawn together: Al–Al from 3.07 to 2.53 Å, Al–Al from 3.07 to 2.54 Å, Al–N from 3.08 to 1.99 Å and Al–N from 3.08 to 2.14 Å. Of the host's other atoms, these have drawn apart: Al–N from 1.90 to 3.34 Å. Its largest moments, in μB, are 0.49 on C and 0.16 on N.", "energy_eV": {"HSE06": -1825.379}, "of_which_Kumagai_Oba_correction_eV": 4.818}, {"method": "HSE06", "charge": 4, "stable_for_fermi_levels_eV": [0.0, 0.01], "net_spin_μB": 0, "structure": "One Ti lies 0.78 Å from a 4-fold site of Al, with 4 N at 1.86 to 2.18 Å and 1 C at 2.01 Å. One C lies between the sites, with 1 N at 1.34 Å, 1 Ti at 2.01 Å and 1 Al at 2.02 Å. A 4-fold site of N is empty, 2.67 Å from the Ti and 1.15 Å from the C. Those two atoms are 2.01 Å apart. Of the host's other atoms, these have drawn together: Al–N from 3.08 to 2.19 Å. Of the host's other atoms, these have drawn apart: Al–N from 1.90 to 3.19 Å.", "energy_eV": {"HSE06": -1825.824}, "of_which_Kumagai_Oba_correction_eV": 3.283, "nearest_atoms": ["Ti 0.31 0.18 -1.48", "C -0.48 -0.28 0.31", "N -1.23 -0.71 -0.72", "N 1.87 -0.84 -1.42", "N 0.20 2.04 -1.42", "Al -1.63 -0.94 1.84", "Al 1.95 -0.95 1.83", "N 0.20 0.12 -3.66", "Al 0.16 2.20 1.84", "Al -1.41 -0.81 -3.91"], "next_state_found": {"method": "HSE06", "higher_by_eV": {"HSE06": 0.22}, "net_spin_μB": 0, "structure": "One C lies 0.96 Å from a 4-fold site of N, with 1 N at 1.35 Å, 2 Al at 2.00 to 2.16 Å and 1 Ti at 2.27 Å. One Ti lies on a 4-fold site of Al, with 3 N at 1.86 to 1.95 Å and 1 C at 2.27 Å. Those two atoms are 2.27 Å apart. Of the host's other atoms, these have drawn together: Al–N from 3.08 to 2.20 Å and Al–N from 3.08 to 2.19 Å. Of the host's other atoms, these have drawn apart: Al–N from 1.90 to 3.31 Å."}}, {"method": "HSE06", "charge": 3, "stable_for_fermi_levels_eV": null, "net_spin_μB": 1, "structure": "One C lies 0.73 Å from a 4-fold site of N, with 1 N at 1.51 Å, 2 Al at 1.97 to 2.04 Å and 1 Ti at 2.16 Å. One Ti lies on a 4-fold site of Al, with 3 N at 1.87 to 1.95 Å and 1 C at 2.16 Å. Those two atoms are 2.16 Å apart. Of the host's other atoms, these have drawn together: Al–N from 3.08 to 2.24 Å. Of the host's other atoms, these have drawn apart: Al–N from 1.90 to 3.37 Å. Its largest moments, in μB, are 0.54 on C, 0.11 on Ti and 0.11 on N.", "energy_eV": {"HSE06": -1825.601}, "of_which_Kumagai_Oba_correction_eV": 1.829}, {"method": "HSE06", "charge": 2, "stable_for_fermi_levels_eV": null, "net_spin_μB": 2, "structure": "One Ti lies 0.37 Å from a 4-fold site of Al, with 4 N at 1.89 to 2.63 Å and 1 C at 2.08 Å. One C lies on a 4-fold site of N, with 1 Ti at 2.08 Å and 3 Al at 2.11 to 2.12 Å. Those two atoms are 2.08 Å apart. Its largest moments, in μB, are 1.25 on C.", "energy_eV": {"HSE06": -1825.6}, "of_which_Kumagai_Oba_correction_eV": 0.937}, {"method": "HSE06", "charge": 1, "stable_for_fermi_levels_eV": [0.01, 0.68], "net_spin_μB": 1, "structure": "One C lies on a 4-fold site of N, with 1 Ti at 1.97 Å and 3 Al at 1.98 Å. One Ti lies on a 4-fold site of Al, with 3 N at 1.92 Å and 1 C at 1.97 Å. Those two atoms are 1.97 Å apart. Its largest moments, in μB, are 0.60 on C and 0.21 on Ti.", "energy_eV": {"HSE06": -1825.785}, "of_which_Kumagai_Oba_correction_eV": 0.279, "nearest_atoms": ["C 0.00 0.00 0.99", "Ti 0.00 0.00 -0.99", "N 1.58 0.91 -1.59", "N -1.58 0.91 -1.59", "N 0.00 -1.82 -1.59", "Al -1.66 0.96 1.49", "Al 1.66 0.96 1.49", "Al 0.00 -1.92 1.49"], "next_state_found": {"method": "HSE06", "higher_by_eV": {"HSE06": 0.05}, "net_spin_μB": 1, "structure": "One C lies on a 4-fold site of N, with 1 Ti at 1.96 Å and 3 Al at 1.97 to 2.02 Å. One Ti lies on a 4-fold site of Al, with 3 N at 1.91 to 1.94 Å and 1 C at 1.96 Å. Those two atoms are 1.96 Å apart. Its largest moments, in μB, are 0.61 on C and 0.19 on Ti."}}, {"method": "HSE06", "charge": 0, "stable_for_fermi_levels_eV": [0.68, 4.71], "net_spin_μB": 0, "structure": "One C lies on a 4-fold site of N, with 1 Ti at 1.89 Å and 3 Al at 1.94 Å. One Ti lies on a 4-fold site of Al, with 1 C at 1.89 Å and 3 N at 1.95 Å. Those two atoms are 1.89 Å apart.", "energy_eV": {"HSE06": -1825.106}, "of_which_Kumagai_Oba_correction_eV": 0, "nearest_atoms": ["C 0.00 0.00 0.94", "Ti 0.00 0.00 -0.94", "Al -1.58 0.92 1.59", "Al 1.58 0.91 1.59", "Al 0.00 -1.83 1.59", "N -1.61 0.93 -1.51", "N 1.61 0.93 -1.51", "N 0.00 -1.86 -1.51"], "next_state_found": {"method": "HSE06", "higher_by_eV": {"HSE06": 0.05}, "net_spin_μB": 0, "structure": "One Ti lies on a 4-fold site of Al, with 1 C at 1.88 Å and 3 N at 1.94 to 1.95 Å. One C lies on a 4-fold site of N, with 1 Ti at 1.88 Å and 3 Al at 1.93 to 1.95 Å. Those two atoms are 1.88 Å apart."}}, {"method": "HSE06", "charge": -1, "stable_for_fermi_levels_eV": [4.71, 5.6], "net_spin_μB": 1, "structure": "One Ti lies on a 4-fold site of Al, with 1 C at 1.92 Å and 3 N at 2.02 to 2.10 Å. One C lies on a 4-fold site of N, with 3 Al at 1.89 to 1.92 Å and 1 Ti at 1.92 Å. Those two atoms are 1.92 Å apart. Its largest moments, in μB, are 0.84 on Ti.", "energy_eV": {"HSE06": -1820.399}, "of_which_Kumagai_Oba_correction_eV": 0.132, "nearest_atoms": ["Ti 0.81 0.47 0.24", "C -0.81 -0.47 -0.24", "Al -2.33 0.48 0.35", "Al -0.75 -2.26 0.35", "Al -0.76 -0.44 -2.16", "N 2.49 -0.50 -0.32", "N 0.81 2.42 -0.31", "N 0.80 0.47 2.34"]}, {"method": "HSE06", "charge": -2, "stable_for_fermi_levels_eV": null, "net_spin_μB": 2, "structure": "One C lies on a 4-fold site of N, with 3 Al at 1.87 to 1.88 Å and 1 Ti at 2.17 Å. One Ti lies on a 4-fold site of Al, with 4 N at 2.08 to 2.75 Å and 1 C at 2.17 Å. Those two atoms are 2.17 Å apart. Its largest moments, in μB, are 1.49 on Ti.", "energy_eV": {"HSE06": -1814.552}, "of_which_Kumagai_Oba_correction_eV": 0.673}, {"method": "HSE06", "charge": -3, "stable_for_fermi_levels_eV": null, "net_spin_μB": 3, "structure": "One C lies 0.44 Å from a 4-fold site of N, with 4 Al at 1.87 to 2.29 Å and 1 Ti at 2.06 Å. One Ti lies 0.34 Å from a 4-fold site of Al, with 1 C at 2.06 Å, 3 N at 2.13 to 2.23 Å and 1 Al at 2.75 Å. Those two atoms are 2.06 Å apart. Its largest moments, in μB, are 1.74 on Ti, 0.11 on N and 0.10 on Al.", "energy_eV": {"HSE06": -1808.004}, "of_which_Kumagai_Oba_correction_eV": 1.525}], "search": {"charges_tried": [-4, -3, -2, -1, 0, 1, 2, 3, 4, 5, 6], "r2SCAN_relaxations_in_the_small_cell": 619, "r2SCAN_relaxations_in_the_main_cell": 82, "HSE06_relaxations": 38}, "host_crystal": {"lattice": "relaxed in r²SCAN", "primitive_cell_Å": ["3.1066 0.0000 0.0000", "-1.5533 2.6904 0.0000", "0.0000 0.0000 4.9785"], "atoms_Å": ["Al 0.0000 1.7936 0.0010", "Al 1.5533 0.8968 2.4902", "N 0.0000 1.7936 1.9008", "N 1.5533 0.8968 4.3900"], "static_permittivity_in_r2SCAN_xx_yy_zz": [7.7, 7.7, 9.1], "supercells": {"small": {"atoms": 72, "nearest_image_Å": 9.6}, "main": {"atoms": 160, "nearest_image_Å": 12.4, "matrix": [[-4, 0, 0], [1, -2, 2], [2, 5, 0]], "k_point": [0.188, 0.145, 0.25]}, "large": {"atoms": 320, "nearest_image_Å": 15.9}}}, "notes_on_the_results": {"notes_with_values_in_HSE06_unless_they_name_another_method": ["C_N–Ti_Al(+4) has a charge correction of 3.3 eV, so its energy is less sure.", "C_N–Ti_Al(+4) fits a point charge poorly, so its correction may be off by 0.2 eV, by a rough estimate.", "C_N(+5) has a charge correction of 4.5 eV, so its energy is less sure.", "C_N(+5) fits a point charge poorly, so its correction may be off by 0.3 eV, by a rough estimate.", "C_N(+4) has a charge correction of 2.9 eV, so its energy is less sure.", "C_N(+4) fits a point charge poorly, so its correction may be off by 0.2 eV, by a rough estimate."]}, "run_times": ["search of many r²SCAN relaxations, four at a time, in the small cell, 15 runs (72 atoms): 384 to 1,305 s each on 16 vCPUs (AMD EPYC).", "r²SCAN relaxation, in the main cell, 89 runs: 26 to 242 s each on 8 vCPUs (AMD EPYC, Intel Xeon).", "HSE06 band edges, in the primitive cell (4 atoms): 8 s on 32 vCPUs (AMD EPYC).", "r²SCAN band edges, in the primitive cell, 2 runs (4 atoms): 6 to 10 s each on 32 vCPUs (AMD EPYC).", "HSE06 relaxation, in the main cell, 39 runs: 5 to 15 s each on one H100.", "r²SCAN relaxation, in the large cell: 29 s on 32 vCPUs (AMD EPYC).", "r²SCAN relaxation, in the large cell, 4 runs: 5 to 7 s each on one H100.", "PBE0 relaxation, in the main cell, 5 runs: 4 to 7 s each on one H100.", "PBE0 band edges, in the primitive cell (4 atoms): 9 s on 32 vCPUs (AMD EPYC)."]}